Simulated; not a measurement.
{"formula": "Ba2AgAu2", "space_group": "Immm", "property": "optical response and colour of a metal", "method": {"name": "r²SCAN", "program": "dft", "known_error": "In our tests on 21 metals, its reflectance near 633 nm missed the measured one by 4 percentage points in the median, but by 19 to 28 in copper, TiN and AuAl₂, and in an earlier test by 38 in VN."}, "notes": ["The spectrum is that of independent particles, without local fields or spin–orbit coupling. The free electrons' damping isn't calculated, but taken as 0.1 eV. The transitions between bands are smeared by 0.1 eV, and their lifetimes, which would smooth peaks and dips, are left out.", "A reflectance is a flat surface's at normal incidence, and the colour is that of its mirror reflection in daylight. They and ε are means over polarisations. The film is free-standing and has that mean ε, and the sunlight is AM1.5G. The sphere is far smaller than the wavelength, and a value for a range is a mean over photon energy.", "r²SCAN puts the filled d bands of Ag and Au too high, so any transitions from them begin too low, in a true metal by some tenths of an eV.", "The lowest plasmon is taken as the first energy at which ε₁ rises through zero with an ε₂ under 2, or under 5 if that zero is sharp. The strongest peak of energy loss can lie far higher."], "structure": {"cell": {"a": 4.583, "b": 6.978, "c": 9.339}, "sites": [["Ba", "4i", 0, 0, 0.2921], ["Ag", "2b", 0, 0.5, 0.5], ["Au", "4g", 0, 0.2765, 0]], "relaxed_in": "r²SCAN", "starting_structure": "a calculated one from the Open Quantum Materials Database"}, "values": {"unscreened_plasma_energy_of_free_electrons_eV": 3.68, "least_unscreened_plasma_energy_over_polarisations_eV": 3.32, "polarisation_of_plasmon_and_onset": "along b", "lowest_plasmon_eV": 7.42, "interband_onset_eV": null, "reflectance_percent": {"450 nm": 46, "550 nm": 53, "633 nm": 55, "650 nm": 56}, "permittivity_at_633_nm": {"ε1": -4.9, "ε2": 12}, "interband_ε2": {"0.5 eV": 31, "0.75 eV": 24, "1 eV": 22, "1.25 eV": 19, "1.5 eV": 20, "2 eV": 11, "3 eV": 5.9, "5 eV": 5.0}, "plasmonic_quality_−ε1/ε2_at_633_nm": 0.41, "colour_CIELAB": {"L*": 78, "a*": 0, "b*": 7, "C*": 7}, "sunlight_absorbed_by_an_opaque_piece_percent": 46, "daylight_through_a_10_nm_film_percent": 40, "width_of_hyperbolic_range_eV": 0.0, "absorption_of_a_small_sphere_in_water_um2_per_um3": {"400 to 700 nm": 29, "700 to 1350 nm": 7.8}, "mean_interband_ε2_from_800_to_2500_nm": 23}, "ground_state": {"method": "r²SCAN", "program": "dft", "energy_above_hull_meV_per_atom": 53, "magnetic_order": "none"}, "notes_on_the_results": {"notes": ["The free electrons' plasma energy is 3.68 eV (3.7 along a, 4.0 along b and 3.3 along c). The plasmon is given for light polarised along b, where the crystal conducts best. That polarisation's ε₁ first rises through zero at 3.85 eV, but with an ε₂ of 3.9 that is too damped to count as a plasmon. With such a loss a zero counts only if its width is under a fifth of its energy, and this one's width is more than that energy. The lowest zero that is sharp, or has little loss, is the plasmon at 7.42 eV. By axis, the lowest plasmons are: 7.58 eV (a zero at 0.87 eV is too damped) along a, 7.42 eV (a zero at 3.85 eV is too damped) along b and none under 8 eV (a zero at 1.28 eV is too damped) along c.", "Up to 8 eV, the mean ε₂ of the transitions between bands has a local peak of 6.0 at 5.6 eV. For light polarised along b, the ε₂ of the transitions between bands is already over 1 at 0.3 eV, the lowest energy that is looked at, so no onset is given. A clear window, in which it stays under 1 just above the plasmon, is looked for only where the plasmon lies under 5 eV.", "At 633 nm, by axis, ε is −10 + 11i along a, −7.0 + 15i along b and 2.7 + 9.9i along c. Depending on the polarisation, it reflects 67% along a, 60% along b and 38% along c, a contrast of 30 points by the unrounded values.", "Between 0.5 and 5 eV, a small sphere of it in water absorbs with its most prominent peak at 3.34 eV, where its cross-section for each volume is 74 μm² per μm³ and ε is −2.9 + 3.4i for the polarisation that absorbs most. The sphere's plasmon needs ε₁ near −3.5 and a small ε₂.", "From 1.22 eV to 4.27 eV, ε₁ is negative for one polarisation and positive for another, and that is the widest of several such stretches. But to count as hyperbolic it has to be larger in size than ε₂ in both, and no such range is 0.05 eV wide. Within that stretch it comes nearest at 1.60 eV, where ε is −13 + 26i along a, −6.6 + 23i along b and 4.5 + 9.2i along c.", "The remaining notes are on the crystal's structure and ground state.", "Another structure of this formula, one from Alexandria in space group C2/m, lies 39 meV per atom below the crystal."]}, "run_times": {"this_property": ["r²SCAN single point with independent-particle optics (5 atoms, 576 k-points, 288-point k-mesh for the optics, 91 bands, k·p interpolation between the k-points): 67 s on 4 vCPUs (AMD EPYC)."]}}